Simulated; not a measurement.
{"formula": "RbFeSe2", "space_group": "C2/c", "property": "infrared spectrum", "method": {"name": "r²SCAN+rVV10, from the harmonic vibrations at Γ and the Born charges, with those charges from Berry phases, and with the electronic permittivity in HSE06", "program": "dft", "known_error": "In our tests of r²SCAN on 200 measured infrared and Raman lines of 41 crystals, half of the frequencies were within 1.6% and nine in ten within 7%, soft ones worst, but no intensity was compared with a measurement; none of those tests was on a magnet."}, "notes": ["In our tests HSE06's electronic permittivity was 5% below the measured one in MnO, and 7 to 25% below PBEsol+U's in four oxides.", "By symmetry, the optical modes are 5Ag + 7Bg, seen in Raman spectra alone; and 4Au + 5Bu, seen in infrared spectra alone.", "Only a few kinds of bond are examined in naming a mode's motion, so it may also stretch others.", "The lines are at their harmonic, transverse frequencies. Stability away from Γ wasn't calculated. Intensities are areas, averaged over directions and for a mole of the formula as it's written. A relative one has the largest as 100, and is null where symmetry forbids the line. Brackets give the direction of the field that is absorbed. Only the main shares of the kinetic energy are given.", "The remaining notes are on the crystal's structure and ground state.", "Without a U, the gap in r²SCAN+rVV10 of a compound with moments on an open d shell can be several times too narrow.", "r²SCAN+rVV10 can choose the wrong magnetic order, or give one to a crystal that really has none."], "values": {"infrared_active_lines": 9, "strongest_line_cm-1": 245, "its_intensity_km_per_mol": 221, "total_intensity_km_per_mol": 395, "highest_polar_longitudinal_frequency_cm-1": 301, "lines": [{"frequency_cm-1": 43, "symmetry": "Bg", "relative_intensity": null, "raman_active": true, "kinetic_energy": "Se 79%, Rb 21%"}, {"frequency_cm-1": 66, "symmetry": "Ag", "relative_intensity": null, "raman_active": true, "kinetic_energy": "Rb 81%, Se 19%"}, {"frequency_cm-1": 72, "symmetry": "Au (∥ b)", "relative_intensity": 12, "raman_active": false, "kinetic_energy": "Rb 62%, Se 24%"}, {"frequency_cm-1": 72, "symmetry": "Bg", "relative_intensity": null, "raman_active": true, "kinetic_energy": "Rb 90%"}, {"frequency_cm-1": 74, "symmetry": "Bg", "relative_intensity": null, "raman_active": true, "kinetic_energy": "Rb 80%, Se 20%"}, {"frequency_cm-1": 76, "symmetry": "Bu (⊥ b)", "relative_intensity": 16, "raman_active": false, "kinetic_energy": "Rb 68%, Se 23%"}, {"frequency_cm-1": 79, "symmetry": "Bu (⊥ b)", "relative_intensity": 8, "raman_active": false, "kinetic_energy": "Rb 66%, Se 26%"}, {"frequency_cm-1": 95, "symmetry": "Ag", "relative_intensity": null, "raman_active": true, "kinetic_energy": "Se 69%, Fe 31%"}, {"frequency_cm-1": 97, "symmetry": "Au (∥ b)", "relative_intensity": 0, "raman_active": false, "kinetic_energy": "Se 87%"}, {"frequency_cm-1": 98, "symmetry": "Bu (⊥ b)", "relative_intensity": 0, "raman_active": false, "kinetic_energy": "Se 84%"}, {"frequency_cm-1": 102, "symmetry": "Bg", "relative_intensity": null, "raman_active": true, "kinetic_energy": "Se 62%, Fe 29%"}, {"frequency_cm-1": 108, "symmetry": "Ag", "relative_intensity": null, "raman_active": true, "kinetic_energy": "Se 80%, Rb 19%"}, {"frequency_cm-1": 154, "symmetry": "Bg", "relative_intensity": null, "raman_active": true, "kinetic_energy": "Se 77%, Fe 23%"}, {"frequency_cm-1": 172, "symmetry": "Au (∥ b)", "relative_intensity": 0, "raman_active": false, "kinetic_energy": "Se 100%"}, {"frequency_cm-1": 217, "symmetry": "Ag", "relative_intensity": null, "raman_active": true, "kinetic_energy": "Se 100%", "motion": "stretches Fe–Se"}, {"frequency_cm-1": 227, "symmetry": "Ag", "relative_intensity": null, "raman_active": true, "kinetic_energy": "Fe 68%, Se 32%", "motion": "stretches Fe–Se"}, {"frequency_cm-1": 229, "symmetry": "Bg", "relative_intensity": null, "raman_active": true, "kinetic_energy": "Fe 69%, Se 31%", "motion": "stretches Fe–Se"}, {"frequency_cm-1": 245, "symmetry": "Bu (⊥ b)", "relative_intensity": 100, "raman_active": false, "kinetic_energy": "Fe 72%, Se 28%", "motion": "stretches Fe–Se"}, {"frequency_cm-1": 290, "symmetry": "Bu (⊥ b)", "relative_intensity": 27, "raman_active": false, "kinetic_energy": "Fe 66%, Se 34%", "motion": "stretches Fe–Se"}, {"frequency_cm-1": 293, "symmetry": "Au (∥ b)", "relative_intensity": 16, "raman_active": false, "kinetic_energy": "Fe 64%, Se 36%", "motion": "stretches Fe–Se"}, {"frequency_cm-1": 304, "symmetry": "Bg", "relative_intensity": null, "raman_active": true, "kinetic_energy": "Fe 77%, Se 23%", "motion": "stretches Fe–Se"}]}, "structure": {"cell": {"a": 7.384, "b": 11.986, "c": 5.688, "beta": 112.84}, "sites": [["Rb", "4e", 0, 0.141, 0.25], ["Fe", "4e", 0, 0.5025, 0.25], ["Se", "8f", 0.1962, 0.3893, 0.1027]], "relaxed_in": "r²SCAN+rVV10", "starting_structure": "a calculated one from the Materials Project"}, "ground_state": {"method": "r²SCAN+rVV10", "program": "dft", "energy_above_hull_meV_per_atom": 0, "magnetic_order": "antiferromagnetic"}, "notes_on_the_results": {"notes": ["The Born charges, as means over directions and each element's atoms, are 1.29 for Rb, 1.48 for Fe and −1.39 for Se. A line's dipole needn't follow from the mean Born charges, since their principal values run from 0.71 to 2.71 for Fe and from −2.00 to −0.36 for Se."]}, "run_times": {"this_property": ["r²SCAN+rVV10 finite-difference Γ-point phonons with their ground state (8 atoms, 105 k-points, spin-polarised): 8.4 min on 16 vCPUs (Intel Xeon).", "r²SCAN+rVV10 single point with Berry-phase polarisation, 13 runs (8 atoms, 252 k-points, spin-polarised): 34 to 90 s each on 16 vCPUs (Intel Xeon), summing to 12 min.", "HSE06 single point (8 atoms, 36 k-points, spin-polarised): 63 s on 16 vCPUs (Intel Xeon).", "HSE06 DFPT permittivity and Born charges with their ground state (8 atoms, 36 k-points, further k-points of its own for the field's response, spin-polarised): 8.8 min on 32 vCPUs (Intel Xeon).", "Together these used 10 vCPU-hours."]}}